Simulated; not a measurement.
{"formula": "ScCoPdZn", "space_group": "F-43m", "property": "plasma frequency and Fermi velocity", "method": {"name": "r²SCAN", "program": "The DFT code and BoltzTraP2 26.3.1", "known_error": "In our tests on 28 metals, its plasma frequencies missed the measured ones by 13% in the median and were mostly too high, most of all in the magnets Fe and FeSn, at 1.7 and 2.6 times the measured."}, "notes": ["BoltzTraP2 interpolated the bands from 4641 irreducible k-points. The sums over the Fermi surface are at 300 K, without spin–orbit coupling, averaged over magnetic domains. The plasma frequency is Drude's, unscreened. All electrons are taken to have one mean free path λ, which isn't calculated. Correlations that make electrons heavier are left out.", "These are the figures of the magnetic order that is given, and can change much with that order.", "The remaining notes are on the crystal's structure and ground state.", "r²SCAN puts the magnetic metals Cr, Fe and Co too low in energy beside many of their compounds, so one that has been made can seem unstable, most of all where that element is among its competing phases.", "r²SCAN can give a metal moments that are too large, or that the real one lacks, and can choose the wrong order."], "caution": "The crystal's structure or ground state is in some doubt; see the notes after the results.", "values": {"plasma_frequency_eV": 3.02, "rms_fermi_velocity_1e5_m_per_s": 3.89, "resistivity_times_mean_free_path_1e-16_ohm_m2": 22.4}, "structure": {"cell": {"a": 6.181}, "sites": [["Sc", "4a", 0, 0, 0], ["Co", "4c", 0.25, 0.25, 0.25], ["Pd", "4d", 0.75, 0.75, 0.75], ["Zn", "4b", 0.5, 0.5, 0.5]], "relaxed_in": "r²SCAN", "starting_structure": "a calculated one from the Open Quantum Materials Database"}, "ground_state": {"method": "r²SCAN", "program": "dft", "energy_above_hull_meV_per_atom": 99, "magnetic_order": "antiferromagnetic"}, "notes_on_the_results": {"notes": ["On their own k-mesh, these sums have 0.34 states per eV and atom at the Fermi level.", "The remaining notes are on the crystal's structure and ground state.", "In its magnetic order, a distortion strains the crystal by up to 1.9%, which is averaged out in the structure that is given."]}, "run_times": {"this_property": ["r²SCAN single point with band energies, 22 runs (16 atoms, 1,024 k-points, spin-polarised): from 51 s (bands at 46 k-points) to 3.1 min (bands at 398 k-points) on 16 vCPUs (AMD EPYC), summing to 50 min.", "BoltzTraP2, band interpolation and Boltzmann transport, 4 runs (16 atoms, 20 bands): from 6 s (46 irreducible k-points) to 22 s (1,590 irreducible k-points) on 4 vCPUs (Intel Xeon), summing to 43 s.", "BoltzTraP2, band interpolation and Boltzmann transport (16 atoms, 20 bands, 4,641 irreducible k-points): 2.2 min on 32 vCPUs (AMD EPYC).", "Together these used 15 vCPU-hours."]}}